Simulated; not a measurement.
{"formula": "Sb17S27", "space_group": "P1", "property": "surface energy and work function", "of": {"face": "(0 1 0)", "terminations": ["Sb3S3, with 4 S at 0.23 Å beneath it as cut", "Sb, with S at 0.52 Å and S at 1.20 Å beneath it as cut"]}, "method": {"name": "r²SCAN+rVV10 on a slab", "program": "dft", "known_error": "In our r²SCAN tests on four faces of Fe and Ni, work functions were 0.25 to 1.0 eV too low, and Fe's mean surface energy matched measurement; other magnets' are untested."}, "notes": ["The slab was started in the crystal's magnetic order, and no other was tried at the face.", "The surface stress is rough: in our test on one face of a metal, it went from 0.8 to 1.9 N/m with the mesh and the thickness.", "The slab's two sides differ, so its energy and stress are their means, and any pair of numbers is in the order of the terminations.", "The slab is bare and stoichiometric. A learned potential (PET-OMat) chose its cut and starting positions, from which r²SCAN+rVV10 relaxed it, with its middle held. A reconstruction may have been missed, and no other thickness was tried.", "The values leave out spin–orbit coupling."], "caution": "Some of these results are doubtful; see the notes after them.", "values": {"mean_surface_energy_J_per_m2": 0.25, "work_function_eV": [5.43, 4.93], "mean_tensile_surface_stress_averaged_over_directions_N_per_m": 0.1, "outer_atoms_move_out_from_slab_middle_A": [{"S": {"least": -0.09, "greatest": 0.04}, "Sb": {"least": -0.02, "greatest": 0.09}}, {"Sb": -0.38}]}, "structure": {"cell": {"a": 8.629, "b": 8.636, "c": 15.226, "alpha": 104.27, "beta": 95.2, "gamma": 94.74}, "sites": [["Sb", "1a", 0, 0, 0], ["Sb", "1a", 0.0096, 0.6201, 0.4047], ["Sb", "1a", 0.0763, 0.2919, 0.5464], ["Sb", "1a", 0.1716, 0.9536, 0.6766], ["Sb", "1a", 0.2365, 0.2114, 0.2301], ["Sb", "1a", 0.2663, 0.6209, 0.8121], ["Sb", "1a", 0.3357, 0.3322, 0.0048], ["Sb", "1a", 0.4091, 0.6194, 0.5349], ["Sb", "1a", 0.5022, 0.2816, 0.6776], ["Sb", "1a", 0.5683, 0.5623, 0.2189], ["Sb", "1a", 0.5951, 0.9447, 0.8098], ["Sb", "1a", 0.6506, 0.2718, 0.4067], ["Sb", "1a", 0.664, 0.6637, -0.003], ["Sb", "1a", 0.7418, 0.9576, 0.5362], ["Sb", "1a", 0.8389, 0.6225, 0.682], ["Sb", "1a", 0.9236, 0.286, 0.8184], ["Sb", "1a", 0.9351, 0.8786, 0.2149], ["S", "1a", 0.0023, 0.3121, 0.9781], ["S", "1a", 0.0306, 0.9816, 0.5019], ["S", "1a", 0.1157, 0.6285, 0.6142], ["S", "1a", 0.215, 0.9501, 0.2759], ["S", "1a", 0.2216, 0.2713, 0.7347], ["S", "1a", 0.2909, 0.6218, 0.3826], ["S", "1a", 0.2834, 0.5013, 0.151], ["S", "1a", 0.2966, 0.9325, 0.8368], ["S", "1a", 0.2979, 0.0777, 0.0742], ["S", "1a", 0.3439, 0.6445, 0.9712], ["S", "1a", 0.3623, 0.3075, 0.5004], ["S", "1a", 0.4437, 0.9696, 0.6124], ["S", "1a", 0.5522, 0.6088, 0.7416], ["S", "1a", 0.5623, 0.2439, 0.2486], ["S", "1a", 0.615, 0.8167, 0.15], ["S", "1a", 0.6424, 0.977, 0.3828], ["S", "1a", 0.6255, 0.2627, 0.8389], ["S", "1a", 0.6356, 0.4043, 0.0719], ["S", "1a", 0.6708, 0.9686, 0.9702], ["S", "1a", 0.6901, 0.6429, 0.4883], ["S", "1a", 0.79, 0.2952, 0.6149], ["S", "1a", 0.8894, 0.942, 0.7405], ["S", "1a", 0.9241, 0.5871, 0.2445], ["S", "1a", 0.9327, 0.1407, 0.1519], ["S", "1a", 0.9562, 0.3105, 0.3868], ["S", "1a", 0.9585, 0.6019, 0.838], ["S", "1a", 0.9763, 0.7342, 0.062]], "relaxed_in": "r²SCAN+rVV10", "starting_structure": "a calculated one from the Materials Project", "slab": {"atoms": 88, "thickness_A": 16.6, "surface_cell": {"a": 8.63, "b": 15.23, "gamma": 84.8}}}, "ground_state": {"method": "r²SCAN+rVV10", "program": "dft", "energy_above_hull_meV_per_atom": 71, "magnetic_order": "ferromagnetic", "kind_of_order_is_decided_in_this_method": false}, "notes_on_the_results": {"notes": ["Relaxing forms new S–S bonds of 2.06 Å.", "It moves S atoms by up to 1.3 Å, so the values are of a face that has rearranged, and may no longer end as it was cut.", "The atoms of so soft a crystal can stay where the learned potential left them, with forces under the limit, so the outer atoms' moves are unsure.", "The cut breaks 7.6 Sb–S (2.48 to 2.94 Å) bonds per nm², besides 0.8 Sb–S (3.09 Å) contacts, for the two new faces together.", "Another cut of this face gives 0.32 J/m², as the mean of its two sides.", "The remaining notes are on the crystal's structure and ground state.", "The magnetic order is undecided, since a rougher run with opposed spins, which are slight within the atomic spheres, ended near or below parallel spins and wasn't followed up. DFT often gives a metal weak moments that the real one lacks, so this one's may not be real."]}, "run_times": {"this_property": ["The learned potential PET-OMat, first guess at the structure, which DFT may not use (44 atoms): 12 s on 4 vCPUs (Intel Xeon).", "The learned potential PET-OMat, screening and relaxations of candidate slabs, 4 runs: from 87 s (at most 96 atoms, 1 face) to 7.6 min (at most 96 atoms, 13 faces) on 16 vCPUs, summing to 16 min.", "r²SCAN+rVV10 relaxation in a fixed cell, 5 runs (spin-polarised, cell with vacuum): from 9.4 min (88 atoms, 15 k-points, 12 steps) to 27 min (132 atoms, 8 k-points, 12 steps) on 32 vCPUs, summing to 83 min.", "r²SCAN+rVV10 relaxation in a fixed cell (44 atoms, 25 k-points, spin-polarised, cell with vacuum, 12 steps): 13 min on 16 vCPUs (Intel Xeon).", "r²SCAN+rVV10 single point, 2 runs (spin-polarised): 11 min (132 atoms, 15 k-points, cell with vacuum) and 28 min (88 atoms, 140 k-points) on 32 vCPUs.", "r²SCAN+rVV10 single point, 3 runs (spin-polarised): from 16 min (44 atoms, 225 k-points) to 27 min (88 atoms, 28 k-points, cell with vacuum) on 16 vCPUs (Intel Xeon), summing to 62 min.", "r²SCAN+rVV10 single point, 5 runs (spin-polarised): from 13 s (44 atoms, 49 k-points, cell with vacuum) to 30 s (132 atoms, 15 k-points, cell with vacuum) on one H100 GPU, summing to 1.8 min.", "Together these used 89 vCPU-hours and 1.8 min of an H100.", "These runs were for 6 cuts of its faces together."]}}